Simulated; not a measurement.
{"formula": "MgGaO(BO3)", "space_group": "Pnma", "property": "electric field gradients and quadrupole couplings", "method": {"name": "r²SCAN", "program": "dft", "known_error": "In our tests on 74 crystals, 83 quadrupole couplings of various elements lay typically 10% from the measured ones, and within 25% four times in five, though small ones can be far off."}, "notes": ["The gradients are for atoms at rest. Vzz is the tensor's principal value of largest size. A coupling is the size of eQVzz/h, for the isotope's tabulated quadrupole moment Q (Stone, IAEA, INDC(NDS)-0833, 2021). A site's number counts its element's sites in the structure's order.", "The remaining notes are on the crystal's structure and ground state.", "The gap in r²SCAN is typically 20 to 30% too narrow, by our tests."], "values": {"sites": {"Mg": {"Vzz_1e21_V_per_m2": 0.7, "asymmetry": 0.77, "isotope": "25Mg", "quadrupole_coupling_size_MHz": 3.38, "highest_NQR_line_MHz": 0.928}, "Ga": {"Vzz_1e21_V_per_m2": 4.86, "asymmetry": 0.41, "Vzz_axis": "at 54° to its shortest bond (to O)", "isotope": "69Ga", "quadrupole_coupling_size_MHz": 20.1, "highest_NQR_line_MHz": 10.3}, "B": {"Vzz_1e21_V_per_m2": 2.83, "asymmetry": 0.34, "isotope": "11B", "quadrupole_coupling_size_MHz": 2.78, "highest_NQR_line_MHz": 1.41}, "O1": {"Vzz_1e21_V_per_m2": -3.67, "asymmetry": 0.1, "isotope": "17O", "quadrupole_coupling_size_MHz": 2.27, "highest_NQR_line_MHz": 0.68}, "O2": {"Vzz_1e21_V_per_m2": -8.5, "asymmetry": 0.43, "isotope": "17O", "quadrupole_coupling_size_MHz": 5.26, "highest_NQR_line_MHz": 1.53}, "O3": {"Vzz_1e21_V_per_m2": -7.8, "asymmetry": 0.41, "isotope": "17O", "quadrupole_coupling_size_MHz": 4.83, "highest_NQR_line_MHz": 1.4}, "O4": {"Vzz_1e21_V_per_m2": 5.61, "asymmetry": 0.14, "isotope": "17O", "quadrupole_coupling_size_MHz": 3.47, "highest_NQR_line_MHz": 1.04}}}, "structure": {"cell": {"a": 9.219, "b": 3.061, "c": 9.305}, "sites": [["Mg", "4c", 0.1035, 0.25, 0.1851], ["Ga", "4c", 0.1155, 0.25, 0.5677], ["B", "4c", 0.1657, 0.25, 0.8703], ["O", "4c", 0.008, 0.25, 0.3849], ["O", "4c", 0.0214, 0.25, 0.8706], ["O", "4c", 0.244, 0.25, -0.0002], ["O", "4c", 0.2419, 0.25, 0.7401]], "relaxed_in": "r²SCAN", "starting_structure": "a calculated one from the Materials Project"}, "ground_state": {"method": "r²SCAN", "program": "dft", "energy_above_hull_meV_per_atom": 0, "magnetic_order": "none"}, "notes_on_the_results": {"notes": ["By Löwdin's projections, Ga's p orbital along the axis of Vzz holds 0.41 electrons, and the two across it 0.43 each on average. These counts move charge from anions to cations, so they compare only between sites with like neighbours, and to about 0.03 electron. In our tests an imbalance of under 0.2 electron followed the gradient poorly."]}, "run_times": {"this_property": ["r²SCAN single point with electric field gradients (28 atoms, 144 k-points): 9 s on 16 vCPUs (AMD EPYC).", "r²SCAN single point (28 atoms, 144 k-points): 10 s on 16 vCPUs (AMD EPYC).", "Together these used 5.1 vCPU-minutes."]}}